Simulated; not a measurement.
{"formula": "PbTe2", "space_group": "Pa-3", "property": "effective masses", "method": {"name": "r²SCAN+rVV10 without spin–orbit coupling or phonons, as the bare bands' conductivity masses, averaged over each edge's carriers at 300 K", "program": "The DFT code and BoltzTraP2 26.3.1", "known_error": "In our tests on two lead chalcogenides, of whose gaps spin–orbit coupling takes much, masses without it were about four times the measured ones or more."}, "notes": ["The distance to the next band is the least at one k-point, among the states within 0.1 eV of the edge.", "Spin–orbit coupling splits a degenerate valence top, and in our tests on nine cubic crystals made the holes' density-of-states mass 1.8 times lighter.", "Coordinates of k are in the reciprocal axes of the conventional cell.", "The remaining notes are on the crystal's structure and ground state.", "Without spin–orbit coupling, the gap in r²SCAN+rVV10 of a compound of Pb, Bi or Po can be far wider than the real one, as it is in PbTe and Bi₂Te₃.", "With spin–orbit coupling a gap in r²SCAN+rVV10 is usually too narrow, so it needn't be nearer the real one than the gap without."], "caution": "Some of these results are doubtful; see the notes after them.", "structure": {"cell": {"a": 7.683}, "sites": [["Pb", "4a", 0, 0, 0], ["Te", "8c", 0.3964, 0.3964, 0.3964]], "relaxed_in": "r²SCAN+rVV10", "starting_structure": "a calculated one from the Alexandria database"}, "values": {"electron_mass_mₑ": 0.48, "electron_density_of_states_mass_mₑ": 2.0, "effective_density_of_conduction_states_at_300_K_per_cm3": 7e+19, "conduction_bottom_at": "near k = (0.33, 0.33, 0.33)", "distance_to_the_next_conduction_band_eV": 0.14, "hole_mass_mₑ": 0.21, "hole_density_of_states_mass_mₑ": 0.45, "effective_density_of_valence_states_at_300_K_per_cm3": 7.6e+18, "valence_top_at": "Γ", "distance_to_the_next_valence_band_eV": 0.0}, "ground_state": {"method": "r²SCAN+rVV10", "program": "dft", "energy_above_hull_meV_per_atom": 69, "magnetic_order": "none"}, "notes_on_the_results": {"notes": ["Spin–orbit coupling, which is left out, takes much of HSE06's gap, so the real masses may be far from these, and even several times lighter.", "Three bands meet at the valence top, to within 5 meV.", "With spin–orbit coupling HSE06 leaves little or no gap, so the real crystal may be a semimetal without these band edges.", "The remaining notes are on the crystal's structure and ground state.", "Another structure of this formula, one built by analogy with a form of PbSe₂, in space group I4/mcm, lies 19 meV per atom below the crystal.", "Spin–orbit coupling takes the ground state's density of states at the Fermi level from 0.00 to 0.04 per eV per atom."]}, "run_times": {"this_property": ["r²SCAN+rVV10 single point with band energies, 2 runs (12 atoms, 54 k-points): 10 s (bands at 1 k-point) and 16 s (bands at 15 k-points) on 4 vCPUs (AMD EPYC).", "r²SCAN+rVV10 single point with band energies, 5 runs (12 atoms, 54 k-points): from 19 s (bands at 90 k-points) to 30 s (bands at 320 k-points) on 16 vCPUs (AMD EPYC), summing to 2.0 min.", "BoltzTraP2, band interpolation and Boltzmann transport (12 atoms, 7 bands, 576 irreducible k-points): 7 s on 4 vCPUs (AMD EPYC).", "Together these used 34 vCPU-minutes."]}}